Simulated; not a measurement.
{"formula": "Ba4InP4", "space_group": "P4_2/nmc", "property": "optical response and colour of a metal", "method": {"name": "r²SCAN+rVV10", "program": "dft", "known_error": "In our tests on 21 metals, its reflectance near 633 nm missed the measured one by 4 percentage points in the median, but by 19 to 28 in copper, TiN and AuAl₂, and in an earlier test by 38 in VN."}, "notes": ["The spectrum is that of independent particles, without local fields or spin–orbit coupling. The free electrons' damping isn't calculated, but taken as 0.1 eV. The transitions between bands are smeared by 0.1 eV, and their lifetimes, which would smooth peaks and dips, are left out.", "A reflectance is a flat surface's at normal incidence, and the colour is that of its mirror reflection in daylight. They and ε are means over polarisations. The film is free-standing and has that mean ε, and the sunlight is AM1.5G. The sphere is far smaller than the wavelength, and a value for a range is a mean over photon energy.", "The lowest plasmon is taken as the first energy at which ε₁ rises through zero with an ε₂ under 2, or under 5 if that zero is sharp. The strongest peak of energy loss can lie far higher. Over 8 eV ε₁ often grazes zero, so the plasmon can be many eV wide, and another zero could have counted. Its energy hasn't been tested against measurement."], "values": {"unscreened_plasma_energy_of_free_electrons_eV": 1.63, "least_unscreened_plasma_energy_over_polarisations_eV": 1.55, "polarisation_of_plasmon_and_onset": "none, as they are those of the mean ε", "lowest_plasmon_eV": 10.27, "interband_onset_eV": null, "reflectance_percent": {"450 nm": 27, "550 nm": 25, "633 nm": 24, "650 nm": 24}, "permittivity_at_633_nm": {"ε1": 7.2, "ε2": 3.2}, "interband_ε2": {"0.5 eV": 11, "0.75 eV": 4.4, "1 eV": 1.9, "1.25 eV": 1.6, "1.5 eV": 1.5, "2 eV": 3.2, "3 eV": 5.6, "5 eV": 8.4}, "colour_CIELAB": {"L*": 57, "a*": -2, "b*": -3, "C*": 3}, "sunlight_absorbed_by_an_opaque_piece_percent": 75, "daylight_through_a_10_nm_film_percent": 63, "width_of_hyperbolic_range_eV": 0.0, "absorption_of_a_small_sphere_in_water_um2_per_um3": {"400 to 700 nm": 8.7, "700 to 1350 nm": 4.1}, "mean_interband_ε2_from_800_to_2500_nm": 3.2}, "structure": {"origin_choice": 2, "cell": {"a": 9.297, "c": 6.829}, "sites": [["Ba", "8g", 0.25, 0.0202, 0.5662], ["In", "2a", 0.75, 0.25, 0.75], ["P", "8g", 0.25, 0.5188, 0.0418]], "relaxed_in": "r²SCAN+rVV10", "starting_structure": "a guess, made by putting other elements into a known structure and scaling its cell"}, "ground_state": {"method": "r²SCAN+rVV10", "program": "dft", "energy_above_hull_meV_per_atom": 117, "magnetic_order": "none"}, "notes_on_the_results": {"notes": ["The free electrons' plasma energy is 1.63 eV (1.7 across c and 1.5 along c). The mean ε₁ first rises through zero at 0.88 eV, but with an ε₂ of 2.9 that is too damped to count as a plasmon. With such a loss a zero counts only if its width is under a fifth of its energy, and this one's width is 0.30 eV, which depends on the assumed damping. The lowest zero that is sharp, or has little loss, is the plasmon at 10.27 eV.", "Up to 8 eV, the mean ε₂ of the transitions between bands has a local peak of 8.6 at 4.8 eV. It is already over 1 at 0.3 eV, the lowest energy that is looked at, so no onset is given. A clear window, in which it stays under 1 just above the plasmon, is looked for only where the plasmon lies under 5 eV.", "At 633 nm, depending on the polarisation, it reflects 23% across c and 25% along c, a contrast of 2 points.", "Between 0.5 and 5 eV, a small sphere of it in water absorbs with its most prominent peak at 0.80 eV, where its cross-section for each volume is 18 μm² per μm³ and ε is −2.3 + 3.9i for the polarisation that absorbs most. By 5 eV that cross-section has risen further, to 45. The sphere's plasmon needs ε₁ near −3.5 and a small ε₂.", "From 0.84 eV to 0.90 eV, ε₁ is negative for one polarisation and positive for another. But to count as hyperbolic it has to be larger in size than ε₂ in both, and no such range is 0.05 eV wide. Within that stretch it comes nearest at 0.87 eV, where ε is −0.67 + 3.2i across c and 0.57 + 2.8i along c."]}, "run_times": {"this_property": ["r²SCAN+rVV10 single point with independent-particle optics (18 atoms, 175 k-points, 197 empty bands): 18 min on 16 vCPUs (AMD EPYC)."]}}